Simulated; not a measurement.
{"formula": "La5RuTe2", "space_group": "Pbam", "property": "surface energy and work function", "of": {"face": "(1 1 0)", "terminations": ["half a plane of Te, with 2 La at 0.61 Å beneath it as cut", "half a plane of Te, with La at 0.68 Å beneath it as cut"]}, "method": {"name": "r²SCAN+rVV10 on a slab", "program": "dft", "known_error": "In our r²SCAN tests, work functions were 0.2 eV too low on average and up to 0.7 (37 faces of 16 crystals), and five elements' mean surface energies within 21% of measurement; compounds' are untested."}, "notes": ["The surface stress is rough: in our test on one face of a metal, it went from 0.8 to 1.9 N/m with the mesh and the thickness.", "The cut leaves half of one plane on each side, and a face that ends in a whole plane can have very different values.", "The cut breaks 16.3 La–Te (3.32 to 3.54 Å) and 11.3 La–La (3.47 to 4.04 Å) bonds per nm², for the two new faces together.", "The slab's two sides differ, so its energy and stress are their means, and any pair of numbers is in the order of the terminations.", "The slab is bare and stoichiometric. A learned potential (PET-OMat) chose its cut and starting positions, from which r²SCAN+rVV10 relaxed it, with its middle held. A reconstruction may have been missed, and no other thickness was tried.", "The values leave out spin–orbit coupling."], "structure": {"cell": {"a": 8.271, "b": 12.759, "c": 4.646}, "sites": [["La", "2a", 0, 0, 0], ["La", "4g", 0.1214, 0.307, 0], ["La", "4h", 0.2014, 0.559, 0.5], ["Ru", "2c", 0, 0.5, 0], ["Te", "4h", 0.0895, 0.8232, 0.5]], "relaxed_in": "r²SCAN+rVV10", "starting_structure": "a guess, made by putting other elements into another crystal's structure, and relaxing or resizing it with learned potentials", "slab": {"atoms": 64, "thickness_A": 13.9, "surface_cell": {"a": 4.65, "b": 30.41, "gamma": 90.0}}}, "values": {"mean_surface_energy_J_per_m2": 0.88, "work_function_eV": [2.9, 2.89], "mean_tensile_surface_stress_averaged_over_directions_N_per_m": 0.8, "outer_atoms_move_out_from_slab_middle_A": [{"Te": -0.08}, {"Te": -0.13}]}, "ground_state": {"method": "r²SCAN+rVV10", "program": "dft", "energy_above_hull_meV_per_atom": 0, "magnetic_order": "none"}, "notes_on_the_results": {"notes": ["Another cut of this face gives 0.85 J/m², as the mean of its two sides."]}, "run_times": {"this_property": ["The learned potential PET-OMat, first guess at the structure, which DFT may not use (16 atoms): 7 s on 4 vCPUs (AMD EPYC).", "The learned potential PET-OMat, screening and relaxations of candidate slabs, 3 runs (at most 112 atoms): from 36 s (1 face) to 6.7 min (14 faces) on 16 vCPUs (AMD EPYC), summing to 8.6 min.", "r²SCAN+rVV10 relaxation in a fixed cell, 4 runs (cell with vacuum): from 69 s (32 atoms, 24 k-points, 7 steps) to 8.4 min (64 atoms, 16 k-points, 7 steps) on 16 vCPUs, summing to 13 min.", "r²SCAN+rVV10 single point, 8 runs: from 43 s (16 atoms, 480 k-points) to 11 min (64 atoms, 24 k-points, cell with vacuum) on 16 vCPUs, summing to 22 min.", "Together these used 12 vCPU-hours.", "These runs were for 4 cuts of its faces together."]}}